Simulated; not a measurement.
{"formula": "Cs2LiPO4", "space_group": "Cmc2_1", "property": "Seebeck coefficient against doping and temperature", "of": {"carriers": "electrons"}, "method": {"name": "Boltzmann equation at a constant relaxation time, on r²SCAN's bands with spin–orbit coupling", "program": "The DFT code and BoltzTraP2 26.3.1", "known_error": "In our only tests with gaps over 1 eV in r²SCAN, on three oxides and TiCoSb, whose gaps reach 2.2 eV, it fell short of all 14 measured coefficients, typically by a third. Our checks add no k-points between the lines that a note describes, so a value can occasionally be off by several times what they show, above all where many bands cross near an edge, as in a supercell."}, "notes": ["Each mass is that of one parabolic band with as many electrons and the same conductivity or Seebeck coefficient.", "The values without an axis are for grains of all orientations side by side.", "While one sign of carrier conducts, the coefficient depends on how the relaxation time changes with energy, and not on its length. The second set of values has scattering in proportion to the density of states, which in doped crystals missed measurements by more, nearly always falling short, and sometimes had the wrong sign.", "The highest power factor is sought among the dopings of 10¹⁷ to 10²¹ per cm³ that give the coefficient the carriers' own sign, and leave the Fermi level within 0.5 eV of the gap.", "Doping only moves the Fermi level in the static crystal's bands, which is crude at 10²¹ per cm³. Phonon drag and polarons are left out, and whether the crystal can be so doped or so heated isn't calculated.", "The remaining notes are on the crystal's structure and ground state.", "The gap in r²SCAN is typically 20 to 30% too narrow, by our tests."], "caution": "Some of these results are doubtful; see the notes after them.", "structure": {"cell": {"a": 5.831, "b": 12.094, "c": 8.043}, "sites": [["Cs", "4a", 0, 0.0746, 0], ["Cs", "4a", 0, 0.3962, 0.1411], ["Li", "4a", 0, 0.209, 0.4114], ["P", "4a", 0, 0.2957, 0.697], ["O", "4a", 0, 0.1705, 0.6522], ["O", "4a", 0, 0.358, 0.5282], ["O", "8b", 0.2177, 0.3253, 0.7976]], "relaxed_in": "r²SCAN", "starting_structure": "a calculated one from the Open Quantum Materials Database"}, "values": {"net_doping_per_cm3": [1e+18, 1e+19, 1e+20, 1e+21], "seebeck_coefficient_microvolt_per_K": {"300 K": [-390, -200, -62, null], "600 K": [-480, -285, -115, null], "900 K": [-534, -337, -156, null]}, "seebeck_coefficient_with_scattering_by_density_of_states_microvolt_per_K": {"300 K": [-344, -159, -38, null], "600 K": [-431, -238, -76, null], "900 K": [-482, -286, -109, null]}, "seebeck_coefficient_by_axis_microvolt_per_K": {"a": {"300 K": [-390, -200, -62, null], "600 K": [-480, -284, -114, null], "900 K": [-533, -336, -155, null]}, "b": {"300 K": [-390, -201, -62, null], "600 K": [-480, -285, -115, null], "900 K": [-534, -338, -156, null]}, "c": {"300 K": [-390, -200, -62, null], "600 K": [-480, -285, -115, null], "900 K": [-534, -338, -156, null]}}, "conductivity_over_relaxation_time_1e18_per_ohm_m_s": {"300 K": [0.062, 0.62, 5.8, null], "600 K": [0.06, 0.59, 5.6, null], "900 K": [0.057, 0.57, 5.4, null]}, "conductivity_over_relaxation_time_by_axis_1e18_per_ohm_m_s": {"a": {"300 K": [0.055, 0.54, 5.1, null], "600 K": [0.052, 0.52, 4.9, null], "900 K": [0.05, 0.5, 4.7, null]}, "b": {"300 K": [0.071, 0.7, 6.6, null], "600 K": [0.068, 0.68, 6.5, null], "900 K": [0.065, 0.65, 6.2, null]}, "c": {"300 K": [0.061, 0.6, 5.7, null], "600 K": [0.059, 0.58, 5.5, null], "900 K": [0.056, 0.56, 5.3, null]}}, "fermi_level_above_the_conduction_band_bottom_eV": {"300 K": [-0.05, 0.02, 0.17, null], "600 K": [-0.16, -0.03, 0.15, null], "900 K": [-0.29, -0.1, 0.13, null]}, "conductivity_mass_in_electron_masses": {"300 K": [0.45, 0.46, 0.49, null], "600 K": [0.47, 0.47, 0.5, null], "900 K": [0.49, 0.5, 0.52, null]}, "seebeck_mass_in_electron_masses": {"300 K": [0.45, 0.45, 0.46, null], "600 K": [0.45, 0.45, 0.46, null], "900 K": [0.46, 0.46, 0.46, null]}, "highest_power_factor_over_relaxation_time_1e10_W_per_m_K2_s": {"300 K": 2.8, "600 K": 7.5, "900 K": 13}, "doping_at_that_power_factor_per_cm3": {"300 K": 3e+19, "600 K": 7e+19, "900 K": 1e+20}, "seebeck_coefficient_at_that_power_factor_microvolt_per_K": {"300 K": -130, "600 K": -136, "900 K": -140}, "gap_of_these_bands_eV": 5.38}, "ground_state": {"method": "r²SCAN", "program": "dft", "energy_above_hull_meV_per_atom": 0, "magnetic_order": "none"}, "notes_on_the_results": {"notes": ["The bands have a gap of 5.38 eV, against a gap of 5.38 eV without spin–orbit coupling.", "Within 0.3 eV of their bottom, the conduction bands have minima at Γ (one valley).", "The sums count the calculated bands' states within 1.2 eV of the band edges, with BoltzTraP2's limit on the Fermi function's argument (fd._FD_XMAX) set to 60. For the second set, our script finds the mean squared velocity at each energy in bins of 0.005 meV, on up to eight randomly shifted k-meshes.", "BoltzTraP2 interpolated the bands from 337 k-points that symmetry leaves distinct, and misses further points near the edges by about 1 meV. The crystal's lattice planes lie up to 8.0 Å apart, so each k-point near a band edge was put on a line of 16 across the zone, at right angles to those planes. As a check, the sums were repeated with lines of half as many, and with a Fourier series that is smoother from one line to the next, each time with other random shifts. That changes the given tables of Seebeck coefficients and conductivities by 4% or less, with a coefficient's size taken as at least 86 μV/K and at most 500.", "A null Seebeck coefficient at one doping is where the Fermi level would lie over 0.5 eV beyond the gap, which wasn't calculated."]}, "run_times": {"this_property": ["r²SCAN+SOC single point with band energies, 3 runs (16 atoms, 45 k-points): from 19 s (bands at 25 k-points) to 42 s (bands at 85 k-points) on 16 vCPUs (AMD EPYC), summing to 87 s.", "r²SCAN+SOC single point with band energies (16 atoms, 45 k-points, bands at 232 k-points): 2.8 min on 16 vCPUs (Intel Xeon).", "BoltzTraP2, band interpolation and Boltzmann transport, 3 runs (16 atoms, 20 bands): from 22 s (222 irreducible k-points) to 32 s (337 irreducible k-points) on 4 vCPUs (AMD EPYC), summing to 82 s.", "BoltzTraP2, band interpolation and search for valleys (16 atoms, 20 bands, 111 irreducible k-points): 4 s on 4 vCPUs (AMD EPYC).", "Together these used 73 vCPU-minutes."]}}